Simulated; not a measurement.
{"formula": "PdBi", "space_group": "P6_3/mmc", "property": "orbital make-up of the electronic states", "method": {"name": "r²SCAN, with Löwdin's projections of the states", "program": "our DFT code", "known_error": "In our tests on 61 crystals, our DFT code and VASP agreed within 0.05 eV on a centre and 1 point on a share nine times in ten, but another choice of orbitals often changes a share by 10 to 60% of itself, and typically moves a centre by 0.1 eV, or by 0.3 for an early metal's d and 0.7 for a metal's p."}, "notes": ["Our DFT code projects the states on free atoms' orbitals, made orthogonal by Löwdin's method, and our own script averages over energy, so counts and shares are approximate.", "A shell's centre is the mean energy of the middle 80% of its filled states, over all its element's atoms, and its marks are the means around their 10% and 90% points. Its count includes its share of the bonds, so a formally empty shell has one too.", "Energies are from the Fermi level, and states are counted down to −12 eV, or −17 for Bi 6s and Bi 6p. A shell may have gaps between its marks, so its centre is a mean and needn't be a level. Weight in a distant band can pull a mark far out, and the centre too.", "Densities of states are of both spins, and are converged to about 5%, except beside narrow peaks and in dips. Those at the Fermi level are averaged over about 0.1 eV, so beside a steep edge they take in its tail.", "The rest of the states lies in shells that aren't named, such as most elements' outer s, or in no orbital, as between the atoms. Most metals' empty p shells aren't projected on, so their neighbours' counts and shares take in part of that weight.", "These states are calculated without spin–orbit coupling, which would split Bi 6p."], "structure": {"cell": {"a": 4.265, "c": 5.747}, "sites": [["Pd", "2a", 0, 0, 0], ["Bi", "2c", "1/3", "2/3", 0.25]], "relaxed_in": "r²SCAN", "starting_structure": "a measured one from the Crystallography Open Database"}, "values": {"filled_shells": {"Pd 4d": {"electrons_per_atom": 9.3, "centre_eV": -3.12, "lower_mark_eV": -4.6, "upper_mark_eV": -1.7}, "Bi 6s": {"electrons_per_atom": 1.8, "centre_eV": -11.07, "lower_mark_eV": -12.1, "upper_mark_eV": -5.0}, "Bi 6p": {"electrons_per_atom": 3.1, "centre_eV": -3.24, "lower_mark_eV": -5.3, "upper_mark_eV": -0.6}}, "states_at_the_fermi_level_per_eV_per_atom": 0.42, "mean_states_per_eV_per_atom_in_ranges_from_the_fermi_level": {"−1.5 to 0 eV": 0.56, "−0.3 to 0 eV": 0.47, "0 to 0.3 eV": 0.45, "0 to 1.5 eV": 0.4}, "shares_at_the_fermi_level_percent": {"Bi 6p": 57, "Pd 4d": 30, "Bi 6s": 7, "the rest": 6}, "states_at_the_fermi_level_per_eV_per_atom_of_its_element": {"Pd 4d": 0.25, "Bi 6s": 0.056, "Bi 6p": 0.48}}, "ground_state": {"method": "r²SCAN", "program": "our DFT code", "energy_above_hull_meV_per_atom": 0, "magnetic_order": "none"}, "notes_on_the_results": {"notes": ["Within 1.5 eV of the Fermi level the density of states, per eV and atom and averaged over about 0.1 eV, is highest (0.69) at −0.80 eV. Within 1.5 eV of the Fermi level it is lowest (0.31) at +1.00 eV."]}, "run_times": {"this_property": ["Our DFT code, r²SCAN single point with density of states (4 atoms, 600 k-points, 3,888-point k-mesh for the density of states): 28 s on 4 vCPUs (Intel Xeon)."]}}